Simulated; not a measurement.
{"formula": "CsNiF3", "space_group": "R-3m", "property": "electric field gradients and quadrupole couplings", "method": {"name": "r²SCAN+U (U = 2.4 eV on Ni)", "program": "our DFT code", "known_error": "In our tests on 74 crystals, none a known magnet or with a U, 83 quadrupole couplings lay typically 10% from the measured ones, but small ones can be far off, and in four salts with nearly degenerate d orbitals Fe's Mössbauer splittings were mostly 1.6 to 3 times too large."}, "notes": ["The gradients are for atoms at rest. Vzz is the tensor's principal value of largest size. A coupling is the size of eQVzz/h, for the isotope's tabulated quadrupole moment Q (Stone, IAEA, INDC(NDS)-0833, 2021). A site's number counts its element's sites in the structure's order.", "The gradients are those of the magnetic state, whose order, uneven filling of the orbitals or slight distortion can give a site a gradient or an asymmetry that the structure's symmetry forbids. Where it makes a site's atoms differ, the largest is given. An NQR line leaves out the hyperfine field of that order, which would split it.", "The remaining notes are on the crystal's structure and ground state.", "In our tests on five chlorides and bromides, the gap in r²SCAN with a U was up to 1.5 eV too narrow. We have tested no fluoride, whose gap may be several eV too narrow.", "r²SCAN+U can choose the wrong magnetic order, or give one to a crystal that really has none."], "caution": "Some of these results are doubtful; see the notes after them.", "values": {"sites": {"Cs1": {"Vzz_1e21_V_per_m2": 2.57, "asymmetry": 0.0, "Vzz_axis": "along c", "isotope": "133Cs", "quadrupole_coupling_size_MHz": 0.213, "highest_NQR_line_MHz": 0.046}, "Cs2": {"Vzz_1e21_V_per_m2": 2.69, "asymmetry": 0.0, "Vzz_axis": "along c", "isotope": "133Cs", "quadrupole_coupling_size_MHz": 0.223, "highest_NQR_line_MHz": 0.048}, "Ni1": {"Vzz_1e21_V_per_m2": -0.176, "asymmetry": 0.0, "isotope": "61Ni", "quadrupole_coupling_size_MHz": 0.69, "highest_NQR_line_MHz": 0.345}, "Ni2": {"Vzz_1e21_V_per_m2": -0.086, "asymmetry": 0.0, "isotope": "61Ni", "quadrupole_coupling_size_MHz": 0.338, "highest_NQR_line_MHz": 0.169}, "F1": {"Vzz_1e21_V_per_m2": 11.8, "asymmetry": 0.01}, "F2": {"Vzz_1e21_V_per_m2": -6.25, "asymmetry": 0.19}}}, "structure": {"cell": {"a": 6.149, "c": 22.292}, "sites": [["Cs", "3a", 0, 0, 0], ["Cs", "6c", 0, 0, 0.2147], ["Ni", "3b", 0, 0, 0.5], ["Ni", "6c", 0, 0, 0.3793], ["F", "9e", 0.5, 0, 0], ["F", "18h", 0.1421, 0.8579, 0.5595]], "relaxed_in": "r²SCAN+U (U = 2.4 eV on Ni)", "starting_structure": "a calculated one from the Materials Project"}, "ground_state": {"method": "r²SCAN+U", "program": "our DFT code", "energy_above_hull_meV_per_atom": 0, "magnetic_order": "antiferromagnetic"}, "notes_on_the_results": {"notes": ["The gradient at Ni1 and Ni2 is less sure than the known error says. In our repeats of gradients over 0.3 × 10²¹ V/m² that passed our other checks, our DFT code's and VASP's sizes differed by over a quarter at 17 of 48 sites of Ni and 12 of 44 of Ir, against 4% of all others."]}, "run_times": {"this_property": ["Our DFT code, r²SCAN+U single point with electric field gradients (30 atoms, 98 k-points, spin-polarised): 36 s on 16 vCPUs (AMD EPYC)."]}}